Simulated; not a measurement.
{"formula": "Pd2HfF8", "space_group": "C2/m", "property": "Bader charges", "method": {"name": "r²SCAN, with Bader's analysis of the density", "program": "our DFT code", "known_error": "In our tests on over 100 crystals, our DFT code's and VASP's mean charges of an element differed by 0.01 e in the median, and by about 0.3 e at most, in perchlorates, where our DFT code's match a calculation with all the electrons."}, "notes": ["Sites are numbered by element in the order of the structure's list, and are given only where an element's atoms differ by 0.05 e or more.", "A Bader charge is not an oxidation state: in a salt it's usually smaller, and in an alloy it also counts how the atoms share the space.", "Our own script averages the atoms' charges, and gives any maximum of the density on a bond between two like atoms of a non-metal or metalloid to those atoms.", "The values leave out spin–orbit coupling.", "The remaining notes are on the crystal's structure and ground state.", "r²SCAN can choose the wrong magnetic order, or give one to a crystal that really has none."], "caution": "The crystal's structure or ground state is in some doubt; see the notes after the results.", "structure": {"cell": {"a": 9.631, "b": 7.233, "c": 4.443, "beta": 96.59}, "sites": [["Pd", "4i", 0.377, 0, 0.7351], ["Hf", "2a", 0, 0, 0], ["F", "4i", 0.1534, 0, 0.7352], ["F", "4i", 0.3969, 0, 0.2407], ["F", "8j", 0.1057, 0.2013, 0.2388]], "relaxed_in": "r²SCAN", "starting_structure": "a calculated one from the Alexandria database"}, "values": {"mean_charges_e": {"Pd": 1.37, "Hf": 2.92, "F": -0.71}, "charges_of_unlike_sites_e": {"F1": -0.72, "F2": -0.66, "F3": -0.72}, "mean_basin_volumes_Å3": {"Pd": 14.9, "Hf": 9.8, "F": 14.3}}, "ground_state": {"method": "r²SCAN", "program": "our DFT code", "energy_above_hull_meV_per_atom": 69, "magnetic_order": "antiferromagnetic"}, "notes_on_the_results": {"notes": ["The remaining notes are on the crystal's structure and ground state.", "Without a U, the gap in r²SCAN of a compound with moments on an open d shell can be several times too narrow."]}, "run_times": {"this_property": ["Our DFT code, r²SCAN single point with Bader charges (22 atoms, 144 k-points, spin-polarised): 57 s on 16 vCPUs (AMD EPYC)."]}}